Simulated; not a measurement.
{"series": "on AlN(10-10), with one NH₂ on each top Al and one H on each top N: first AlMe₂(OiPr) monomer binds at N–H and loses Me as CH₄; and in this step the radical R takes a hydrogen from the grafted group's OiPr", "what_changes": "the radical R", "about": "These values are gathered from the members' own records, and the series may have further members that aren't given here. A pair of members is compared in the methods that have both. The methods disagree on it if two put it in opposite orders, each by more than any stated margin, and it's otherwise too close to tell if one is within that margin. Signs are counted likewise. A percentage is null where the mean size is within the margin. Agreement between methods doesn't show that they're right.", "quantities": [{"quantity": "the largest rise on the whole way from the reactants to the products, any desorption included, in eV", "methods_and_checks": ["Plane-wave PAW DFT on slabs in VASP 6.6.1, with no zero-point terms. A learned potential proposed the structures, r²SCAN+rVV10 converged them, and any other method is a single point on those. This sort of step hasn't been checked against measurements. Where 17 of our saddles' energies from the gas were set against experiments, mostly for small molecules on silicon and metals, r²SCAN+rVV10 was off by 0.38 eV on average (70% of their mean size), and too low in 16. On the same structures the error was 0.30 eV (55%) in rev-vdW-DF2, 0.28 eV (51%) in RPBE. These checks, and any counts of repeated searches, are from calculations in our DFT code, another code. On our DFT code's structures for 81 cases, VASP's barriers and energies differed from that code's by a mean 0.016 eV in r²SCAN+rVV10 (1.4% of their mean size), by 0.009 eV or less in HSE06-D3(BJ) and RPBE (under 1%), and by 0.031 eV in rev-vdW-DF2 (3%). In the 38 quickest of 64 cases that were repeated whole, r²SCAN+rVV10's values differed by a median 0.013 eV (1%). But three of those searches ended with another path or site, and had values up to fourfold, or 1.5 eV, apart. RPBE has no dispersion term, so can put a state that dispersion binds, as it does a large adsorbed molecule, far too high. The methods' agreement is therefore also counted without it."], "members": [{"member": "N", "note": "Its radical was aimed by rule, with no wider search.", "r²SCAN+rVV10": 0.47, "HSE06-D3(BJ)": 0.47, "rev-vdW-DF2": 0.45, "RPBE": 0.31}, {"member": "NH₂", "note": "No saddle was found. Its radical was aimed by rule, with no wider search.", "r²SCAN+rVV10": 0.28, "HSE06-D3(BJ)": 0.26, "rev-vdW-DF2": 0.27, "RPBE": 0.0}], "agreement": {"margin": 0.03, "all methods but RPBE": {"on_each_member's_sign": {"agree": 2, "disagree": 0}, "on_each_pair's_order": {"agree": 1, "disagree": 0}}, "all methods": {"on_each_member's_sign": {"agree": 1, "disagree": 0, "too_close_to_tell": 1}, "on_each_pair's_order": {"agree": 1, "disagree": 0}}, "HSE06-D3(BJ) against r²SCAN+rVV10": {"on_each_member's_sign": {"agree": 2, "disagree": 0}, "on_each_pair's_order": {"agree": 1, "disagree": 0}, "mean_difference": -0.01, "mean_absolute_difference_as_percent_of_the_mean_size": 2.7, "mean_absolute_difference_in_changes_between_members_as_percent_of_their_mean_size": 10.5}, "rev-vdW-DF2 against r²SCAN+rVV10": {"on_each_member's_sign": {"agree": 2, "disagree": 0}, "on_each_pair's_order": {"agree": 1, "disagree": 0}, "mean_difference": -0.015, "mean_absolute_difference_as_percent_of_the_mean_size": 4.0, "mean_absolute_difference_in_changes_between_members_as_percent_of_their_mean_size": 5.3}, "RPBE against r²SCAN+rVV10": {"on_each_member's_sign": {"agree": 1, "disagree": 0, "too_close_to_tell": 1}, "on_each_pair's_order": {"agree": 1, "disagree": 0}, "mean_difference": -0.22, "mean_absolute_difference_as_percent_of_the_mean_size": 58.7, "mean_absolute_difference_in_changes_between_members_as_percent_of_their_mean_size": 63.2}}}, {"quantity": "the reaction energy, in eV", "methods_and_checks": ["Plane-wave PAW DFT on slabs in VASP 6.6.1, with no zero-point terms. A learned potential proposed the structures, r²SCAN+rVV10 converged them, and any other method is a single point on those. This sort of step hasn't been checked against measurements. Where 17 of our saddles' energies from the gas were set against experiments, mostly for small molecules on silicon and metals, r²SCAN+rVV10 was off by 0.38 eV on average (70% of their mean size), and too low in 16. On the same structures the error was 0.30 eV (55%) in rev-vdW-DF2, 0.28 eV (51%) in RPBE. These checks, and any counts of repeated searches, are from calculations in our DFT code, another code. On our DFT code's structures for 81 cases, VASP's barriers and energies differed from that code's by a mean 0.016 eV in r²SCAN+rVV10 (1.4% of their mean size), by 0.009 eV or less in HSE06-D3(BJ) and RPBE (under 1%), and by 0.031 eV in rev-vdW-DF2 (3%). In the 38 quickest of 64 cases that were repeated whole, r²SCAN+rVV10's values differed by a median 0.013 eV (1%). But three of those searches ended with another path or site, and had values up to fourfold, or 1.5 eV, apart. RPBE has no dispersion term, so can put a state that dispersion binds, as it does a large adsorbed molecule, far too high. The methods' agreement is therefore also counted without it."], "members": [{"member": "N", "note": "Its radical was aimed by rule, with no wider search.", "r²SCAN+rVV10": 0.36, "HSE06-D3(BJ)": 0.36, "rev-vdW-DF2": 0.31, "RPBE": 0.12}, {"member": "NH₂", "note": "Its radical was aimed by rule, with no wider search.", "r²SCAN+rVV10": -0.78, "HSE06-D3(BJ)": -0.8, "rev-vdW-DF2": -0.87, "RPBE": -0.88}], "agreement": {"margin": 0.03, "all methods but RPBE": {"on_each_member's_sign": {"agree": 2, "disagree": 0}, "on_each_pair's_order": {"agree": 1, "disagree": 0}}, "all methods": {"on_each_member's_sign": {"agree": 2, "disagree": 0}, "on_each_pair's_order": {"agree": 1, "disagree": 0}}, "HSE06-D3(BJ) against r²SCAN+rVV10": {"on_each_member's_sign": {"agree": 2, "disagree": 0}, "on_each_pair's_order": {"agree": 1, "disagree": 0}, "mean_difference": -0.01, "mean_absolute_difference_as_percent_of_the_mean_size": 1.8, "mean_absolute_difference_in_changes_between_members_as_percent_of_their_mean_size": 1.8}, "rev-vdW-DF2 against r²SCAN+rVV10": {"on_each_member's_sign": {"agree": 2, "disagree": 0}, "on_each_pair's_order": {"agree": 1, "disagree": 0}, "mean_difference": -0.07, "mean_absolute_difference_as_percent_of_the_mean_size": 12.3, "mean_absolute_difference_in_changes_between_members_as_percent_of_their_mean_size": 3.5}, "RPBE against r²SCAN+rVV10": {"on_each_member's_sign": {"agree": 2, "disagree": 0}, "on_each_pair's_order": {"agree": 1, "disagree": 0}, "mean_difference": -0.17, "mean_absolute_difference_as_percent_of_the_mean_size": 29.8, "mean_absolute_difference_in_changes_between_members_as_percent_of_their_mean_size": 12.3}}}]}